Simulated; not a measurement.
{"fragment": "SiH2Cl2", "formula": "SiH2Cl2", "covered_by": "(Cp)*, 3 in the cell, or 1.9 a nm²", "abbreviations": {"Cp": "cyclopentadienyl, C5H5"}, "face": "CoSi(100)", "about": "Part of a network of reactions for the thermal atomic layer deposition of CoSi on itself. The slab was cut from the crystal at rev-vdW-DF2's lattice (a = 4.419 Å), and is 7.5 Å thick, with its lowest 50% of atoms held and Co and Si outermost. In rev-vdW-DF2 it had the lowest surface energy, by only 1 to 3%, of 29 endings of 6 low-index faces that aren't polar, each in its smallest cell, at chemical potentials midway between those of the film's equilibria with its two neighbouring solids. In rev-vdW-DF2's tests of this slab with Cl, CO and an adatom, a finer k-mesh than the energies' moved an energy of adsorption by up to 0.008 eV (0.5%), a wider cell (where the site was the same) by 0.005 eV (0.3%), and more held layers by 0.01 eV (0.7%), where the percentages are of those energies' mean size. The clean slab has no moment in rev-vdW-DF2, but r²SCAN+rVV10 has a magnetic state that is 20 meV an atom lower, which isn't used.", "method": "Plane-wave PAW DFT in our DFT code. rev-vdW-DF2 made the structures and vibrations, from starts that learned potentials proposed, and r²SCAN+rVV10, optB88-vdW and RPBE are single points on those structures. optB88-vdW is close kin to rev-vdW-DF2, so their agreement shows little. RPBE has no dispersion, so it binds large fragments too weakly, to the slab and to each other. A star marks what is adsorbed. Energies are electronic, with no zero-point energy unless they say so. PET-MAD ran with D3 dispersion. The slab is Co64Si64, with its lowest 64 atoms held, in a cell of 1.56 nm² by 27.5 Å, with a dipole correction. Its k-mesh is 2×2 shifted for structures and 2×2 shifted for energies, which are extrapolated from a Gaussian smearing of 0.2 eV. Each energy had a search for lower electronic states. rev-vdW-DF2's also tested for a magnet, and the other methods have spin only where it found one. In a bond or a structure the slab's atoms are marked (s) and the layer's (l), and z is from the slab's highest atom under the layer alone. Atoms count as bonded within 1.22 times the sum of their covalent radii plus 0.1 Å, and hollows of different stacking aren't told apart. Wavenumbers are with the slab held still, so by the reduced mass the stretch of a bond to one of its atoms is too low, by up to about half where that atom is much the lighter. The layer is held still too, so the stretch of a heavy atom's bond to one of its light atoms can be several times too low. The layer's copies are spectators, and whatever the equation names is added to them. Every structure has that same count, which stay whole on the slab but are arranged anew, and its energy is taken against the layer alone, as its own search arranged it, which needn't be the lowest way. What is added can squeeze the spectators into the rest of a small cell, which can cost more than on a wide face at this coverage. Only a metal atom that is added, bare or in a complex, may bond to spectators, and not if one of its ligands is their like. Any other bond to one counts as another species, and so as another step. Whether such a layer would form, or last at a process's temperature, isn't tested here.", "the_layer_alone_in_rev-vdW-DF2": {"copies_by_their_bonds": {"C to 1 Co (×2); C to 1 Si": 3}}, "known_errors": ["Against 9 binding energies of H, O and small molecules on Ru, Rh and Ir, derived from measurements, the mean absolute error was 0.33 eV (29% of the mean size) in rev-vdW-DF2, 0.49 (43%) in r²SCAN+rVV10, 0.33 (29%) in optB88-vdW and 0.29 (25%) in RPBE. In rev-vdW-DF2, all of them were too strong. RPBE's error is mostly that of NH₃ and two alkanes, which it binds too weakly or not at all. In rev-vdW-DF2, 7 differences between them of over 0.2 eV (0.61 on average) were 25% off, and 100% had the right sign. So rev-vdW-DF2 missed our pass mark (0.2 eV and 25%, with differences under 50% off and 85% right in sign). Trends between faces are barely tested. No measured case had a halogen, a precursor or a large ligand, or was on Mo or a compound.", "That check is of clean faces. Among spectators only two values were checked, water's binding among O on Ru and CO's barrier to burning among O on Rh (with 0.44 of a layer, against the measured 0.5), and the mean absolute error was 0.18 eV (20% of the mean size) in rev-vdW-DF2, 0.33 (37%) in r²SCAN+rVV10, 0.18 (21%) in optB88-vdW and 0.27 (30%) in RPBE. These are too few for a pass.", "A lower arrangement may exist. A fragment that is no step's reactant has seldom had such a start.", "Of 161 random states and tops on covered faces, a search twice as long from another seed found one lower by over 0.1 eV for 29 (18%), by 1.12 eV at most, and only a higher one for 25. It found one for 1 of the 2 that had none.", "In 14 random cases with no spin in the narrower cells, VASP's r²SCAN+rVV10 gave the saddles' heights over their two ends within 0.008 eV of this program's on average (1.0% of their mean size), and 0.04 eV at worst."], "search": "The learned potential PET-MAD relaxed 56 starts, and then 32 changes to the lowest. The starts brought the free molecule down onto the layer or into a hole in it, or took its poses from the clean face, so a lower form may lie behind a barrier. Some were set aside, as it broke up (5 starts). Another learned potential relaxed the lowest again. DFT relaxed 5 of the proposed structures.", "reaction": "SiH2Cl2(g) → SiH2Cl2*", "its_energy_eV": {"covered": {"rev-vdW-DF2": -1.87, "r²SCAN+rVV10": -2.08, "optB88-vdW": -1.84, "RPBE": -0.76, "range": "1.32 eV, 81% of their mean size (0.24 eV without RPBE)", "signs": "agree"}}, "entrance": "PET-MAD pressed the molecule through the layer onto the slab and lifted it off in several ways, and DFT relaxed only the highest point of the lowest one or two, with the height of its centre held and springs that keep its bonds from stretching far, which can raise it. A point whose layer then moved by over 0.8 Å is passed over, so the easiest way in may be lower. It lay 4.1 Å from the slab, and at -0.32 eV against the free molecule in rev-vdW-DF2. So no clear barrier over the gas was seen, but the potential may hide one further in.", "in_rev-vdW-DF2": {"bonded": "Si to 1 Co; H to 1 Co; Cl to 1 Co", "bonds_to_the_slab_Å": {"Si2–Co(s)": [2.19], "H3–Co(s)": [1.53], "Cl5–Co(s)": [2.38]}, "own_bonds_Å": {"Cl1–Si2": 2.12, "Si2–H3": 1.87, "Si2–H4": 1.49, "Si2–Cl5": 2.3}, "bader_charge_e": -0.33, "bader_charges_e": {"Cl1": -0.75, "Si2": 1.98, "H3": -0.27, "H4": -0.64, "Cl5": -0.66}, "work_function_eV": {"the_layer_alone": 4.33, "with_it": 4.59}, "wavenumbers_cm-1": "47 65 107 138 180 184 273 326 458 499 679 760 798 1789 2121", "to_the_nearest_spectators_Å": ["Cl5–H(l) 2.67", "Cl5–H(l) 3.35", "Cl5–H(l) 3.44"], "structure_Å": "Cl1 0.00 0.00 3.16; Si2 -1.35 1.14 1.98; H3 -0.11 2.39 1.36; H4 -1.96 2.05 2.99; Cl5 -3.12 -0.33 2.05; Co(s) -0.65 1.85 0.03; Co(s) -3.71 -1.13 -0.11; H(l) -3.06 -2.94 2.59; H(l) -5.57 1.95 2.29; H(l) -6.24 -1.61 2.71"}, "notes": ["So that value says nothing of the layer's effect, and isn't given."], "run_times": ["a search for a fragment's layers with the learned potential PET-MAD (228 atoms): 5,561 s on 16 vCPUs (AMD EPYC).", "anneals by molecular dynamics, and relaxations with a learned potential, and not DFT (158 atoms): 165 s on one shared H100.", "relaxations with a learned potential, and not DFT, 2 runs (158 to 163 atoms): 2 s each on one shared H100.", "rev-vdW-DF2 relaxation of a slab in our DFT code, 9 runs (158 to 163 atoms): 248 to 565 s each on 16 vCPUs (AMD EPYC, Intel Xeon).", "rev-vdW-DF2 single point on a slab in our DFT code, with a search for lower electronic states, 5 runs (158 to 163 atoms): 54 to 3,069 s each on 16 vCPUs (AMD EPYC).", "a search for a fragment's poses with the learned potential PET-MAD (133 atoms): 1,184 s on 16 vCPUs (AMD EPYC).", "a search for a fragment's poses among spectators with the learned potential PET-MAD (163 atoms): 2,083 s on 16 vCPUs (Intel Xeon).", "r²SCAN+rVV10 single point on a slab in our DFT code, with a search for lower electronic states, 3 runs (158 to 163 atoms): 270 to 384 s each on 16 vCPUs (AMD EPYC, Intel Xeon).", "optB88-vdW single point on a slab in our DFT code, with a search for lower electronic states, 3 runs (158 to 163 atoms): 70 to 112 s each on 16 vCPUs (AMD EPYC, Intel Xeon).", "RPBE single point on a slab in our DFT code, with a search for lower electronic states, 3 runs (158 to 163 atoms): 46 to 104 s each on 16 vCPUs (AMD EPYC, Intel Xeon).", "rev-vdW-DF2 force constants of an adsorbate by finite differences in our DFT code (163 atoms): 737 s on 16 vCPUs (AMD EPYC).", "rev-vdW-DF2 relaxation with a molecule's height held in our DFT code, with the learned potential PET-MAD choosing the steps, 2 runs (163 atoms): 113 to 118 s each on 16 vCPUs (AMD EPYC, Intel Xeon)."]}